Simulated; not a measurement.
{"formula": "GaBi", "space_group": "P4/nmm", "property": "band gap", "method": {"name": "HSE06, without phonons or spin–orbit coupling, but for the values that name the coupling", "program": "dft", "known_error": "In our tests HSE06 closed several narrow gaps, of up to 0.3 eV, and an optical one of 0.75 eV. A zero can also be false where the real crystal has a lower symmetry."}, "caution": "The crystal's structure or ground state is in some doubt; see the notes after the results.", "structure": {"origin_choice": 2, "cell": {"a": 4.405, "c": 5.702}, "sites": [["Ga", "2a", 0.75, 0.25, 0], ["Bi", "2c", 0.25, 0.25, 0.3224]], "relaxed_in": "r²SCAN+rVV10", "starting_structure": "a calculated one from the Alexandria database"}, "values": {"band_gap_eV": 0.0, "band_gap_with_spin_orbit_eV": 0.0}, "ground_state": {"method": "r²SCAN+rVV10", "program": "dft", "energy_above_hull_meV_per_atom": 77, "band_gap_eV": 0.0, "band_gap_with_spin_orbit_eV": 0.0, "magnetic_order": "none"}, "notes_on_the_results": {"notes": ["When HSE06 is made self-consistent with spin–orbit coupling, there is still no gap.", "The remaining notes are on the crystal's structure and ground state.", "Another structure of this formula, one from the Materials Project in space group F-43m, lies 73 meV per atom below the crystal.", "Spin–orbit coupling takes the ground state's density of states at the Fermi level from 0.31 to 0.21 per eV per atom."]}, "run_times": {"this_property": ["HSE06 single point with band energies (4 atoms, 180 k-points, bands at 3 k-points): 11 s on 16 vCPUs (AMD EPYC).", "r²SCAN+SOC single point with band energies (4 atoms, 256 k-points, with a search for the band edges over many further k-points): 8 s on 16 vCPUs (AMD EPYC).", "HSE06+SOC single point with band energies (4 atoms, 180 k-points, bands at 2 k-points): 2.0 min on 16 vCPUs (AMD EPYC).", "r²SCAN single point, 2 runs (4 atoms): 5 s (100 k-points) and 14 s (1,936 k-points) on 4 vCPUs (AMD EPYC).", "r²SCAN single point with band energies (4 atoms, 392 k-points, bands at 207 k-points): 11 s on 4 vCPUs (AMD EPYC).", "Together these used 39 vCPU-minutes."]}}